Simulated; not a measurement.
{"formula": "Ba2Ni3O8", "space_group": "C2/m", "property": "band gap under pressure", "method": {"name": "r²SCAN+U (U = 2.4 eV on Ni), from cells of slightly less and more volume with the shape and atoms relaxed, at 0 K", "program": "dft", "known_error": "In our tests of r²SCAN on nine mostly stiff crystals without moments, the gap's dE/d ln V was on average 1.0 eV from the measured one and its dE/dP 7 meV per GPa, though a soft crystal's error per GPa can be many times that."}, "notes": ["The remaining notes are on the crystal's structure and ground state.", "In a compound of low-spin Fe, Co or Ni without moments, the gap in r²SCAN+U can be too wide as well as too narrow."], "values": {"gap_slope_with_pressure_meV_per_GPa": 13.9, "gap_slope_with_log_volume_eV": -1.66, "least_direct_gap_slope_with_log_volume_eV": -2.05, "hydrostatic_bulk_modulus_GPa": 120}, "structure": {"cell": {"a": 12.28, "b": 5.832, "c": 5.016, "beta": 108.85}, "sites": [["Ba", "4i", 0.2802, 0, 0.8191], ["Ni", "2a", 0, 0, 0], ["Ni", "4h", 0, 0.2501, 0.5], ["O", "4i", 0.0833, 0, 0.3925], ["O", "4i", 0.4099, 0, 0.5285], ["O", "8j", 0.0841, 0.2208, 0.8802]], "relaxed_in": "r²SCAN+U (U = 2.4 eV on Ni)", "starting_structure": "a guess, made by putting other elements into a known structure and scaling its cell"}, "ground_state": {"method": "r²SCAN+U", "program": "dft", "energy_above_hull_meV_per_atom": 184, "band_gap_eV": 0.96, "magnetic_order": "none"}, "notes_on_the_results": {"notes": ["With 2% less and more volume (steps of 0.02 in ln V), and the shape and atoms relaxed, the pressure changes by +2.51 and −2.27 GPa, which is a bulk modulus of 120 GPa. Each 1% of volume changes a by 0.38%, b by 0.41% and c by 0.26%, and the angles too.", "The r²SCAN+U gap changes by +33 meV when squeezed and by −33 meV when stretched, so dE/d ln V is −1.66 eV and dE/dP is 13.9 meV per GPa.", "The least direct gap changes by +41 meV when squeezed and by −40 meV when stretched, so its dE/d ln V is −2.05 eV and its dE/dP is 17.1 meV per GPa."]}, "run_times": {"this_property": ["r²SCAN+U relaxation in a fixed cell, 7 runs (13 atoms, 240 k-points): from 14 s (3 steps) to 22 s (5 steps) on 16 vCPUs (AMD EPYC), summing to 2.1 min.", "r²SCAN+U single point with band energies, 3 runs (13 atoms, 240 k-points, bands at 66 k-points): 10 to 15 s each on 16 vCPUs (AMD EPYC), summing to 38 s.", "Together these used 44 vCPU-minutes."]}}